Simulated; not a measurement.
{"formula": "Li4NiTaO6", "space_group": "C2", "property": "relaxed structure and formation energy", "method": {"name": "r²SCAN+U (U = 2.4 eV on Ni)", "program": "dft", "known_error": "On oxides and halides with a U in our tests, it missed measured formation enthalpies by 0.03 eV per atom and volumes by 1% on average. Its competing phases and elements may have used any of our builds. Put on one zero, their energies agreed within 0.13 meV per atom in nine of ten, but about one magnetic run in fifty ended in another state."}, "notes": ["A learned potential took the relaxation's first steps, and DFT finished it. No distortion of lower symmetry was looked for, except any that an order of spins or orbitals brings, so the crystal may be unstable against one.", "The values with spin–orbit coupling rest on a further run, with no atom moved and the spins started along c. All the others leave it out.", "The hull is built from a list of measured and predicted phases of these elements, in the same method. Most of those were relaxed by a learned potential and then loosely by DFT, which in a few left the potential's cell as it was.", "The energies of the metals with a U, and of O₂, F₂ and Cl₂, each have a shift that is fitted to measured formation enthalpies.", "A label such as Li1 counts that element's sites, in the structure's order.", "The formation energy is relative to bcc Li, Ni's fitted energy, bcc Ta and O₂'s fitted energy.", "Our list of phases has no other structure of this formula, so none was compared.", "Its gap is called direct or indirect in the zone of the magnetic cell, which is twice as large as the crystal's primitive cell and folds its bands.", "In our tests on oxides, the gap in r²SCAN with a U missed measured ones by 0.5 eV on average, and was about as often too wide as too narrow.", "r²SCAN+U can choose the wrong magnetic order, or give one to a crystal that really has none."], "caution": "Some of these results are doubtful; see the notes after them.", "values": {"formation_energy_eV_per_atom": -2.329, "energy_above_hull_meV_per_atom": 31, "band_gap_eV": 0.77, "gap_is_direct": false, "least_direct_gap_eV": 1.0, "density_g_per_cm3": 5.64, "volume_Å3_per_atom": 8.91, "magnetic_order": "antiferromagnetic", "kind_of_order_is_decided_in_this_method": false, "net_moment_μB_per_formula_unit": 0.0, "formation_energy_with_spin_orbit_eV_per_atom": -2.329, "band_gap_with_spin_orbit_eV": 0.76, "dimensions_of_bonding": 3, "is_polar": true, "nearest_neighbours_Å": {"Ni–O": 1.88, "Ta–O": 1.96, "Li–O": 2.02}, "neighbours": {"Li1, Li3 and Li4": "6 O at 2.02 to 2.29 Å [LiO₆ octahedron, uneven bonds, angles 82 to 100°]", "Li2": "6 O (2 at 2.09, 2 at 2.13 and 2 at 2.21 Å) [LiO₆ octahedron, angles 83 to 97°]", "Ni": "6 O (2 at 1.88, 2 at 2.00 and 2 at 2.07 Å) [NiO₆ octahedron, angles 85 to 94°]", "Ta": "6 O (2 at 1.96, 2 at 1.97 and 2 at 2.04 Å) [TaO₆ octahedron, angles 82 to 94°]", "O1, O2 and O3": "1 Ta at 1.96 to 2.04 Å, 4 Li at 2.02 to 2.29 Å and 1 Ni at 1.88 to 2.07 Å"}, "shortest_distances_of_other_pairs_Å": {"Li–Li": 2.78, "Li–Ni": 2.86, "Li–Ta": 2.89, "Ni–Ta": 2.91}, "lowest_mixture_of_other_formulas": [{"formula": "Li3TaO4", "space_group": "C2/c", "share_of_atoms": 0.667, "formation_energy_eV_per_atom": -2.784, "structure_is_from": "the Materials Project"}, {"formula": "Li2NiO3", "space_group": "C2/m", "share_of_atoms": 0.25, "formation_energy_eV_per_atom": -1.604, "structure_is_from": "the Materials Project"}, {"formula": "NiO", "space_group": "Fm-3m", "share_of_atoms": 0.083, "formation_energy_eV_per_atom": -1.234, "structure_is_from": "the Materials Project"}], "energy_above_that_mixture_meV_per_atom": 31}, "structure": {"cell": {"a": 5.017, "b": 8.864, "c": 5.058, "beta": 107.99}, "sites": [["Li", "2a", 0, 0, 0], ["Li", "2a", 0, 0.317, 0], ["Li", "2a", 0, 0.6822, 0], ["Li", "2b", 0, 0.1672, 0.5], ["Ni", "2b", 0, 0.8337, 0.5], ["Ta", "2b", 0, 0.5053, 0.5], ["O", "4c", 0.2311, 0.6615, 0.7384], ["O", "4c", 0.2405, 0.8404, 0.2793], ["O", "4c", 0.2432, 0.487, 0.2623]], "relaxed_in": "r²SCAN+U (U = 2.4 eV on Ni)", "before_relaxation": {"source": "a calculated one from the Open Quantum Materials Database", "space_group": "C2", "cell": {"a": 5.022, "b": 8.798, "c": 5.065, "beta": 108.67}, "sites": [["Li", "2a", 0, 0, 0], ["Li", "2a", 0, 0.3163, 0], ["Li", "2a", 0, 0.6769, 0], ["Li", "2b", 0, 0.1655, 0.5], ["Ni", "2b", 0, 0.8332, 0.5], ["Ta", "2b", 0, 0.5045, 0.5], ["O", "4c", 0.2352, 0.6622, 0.741], ["O", "4c", 0.238, 0.8383, 0.2774], ["O", "4c", 0.2417, 0.4876, 0.2597]]}}, "notes_on_the_results": {"notes": ["The lowest orders that were compared lie within 1 meV per magnetic atom of each other, so in this method the crystal would order only below about 10 K, if at all, unless other pairs of spins couple more strongly.", "Through their 6 O, Li1 to Li3 each share edges with 8 Li, 2 Ni and 2 Ta, and corners with 2 Li (Li–O–Li 170 to 175°), 2 Ni and 2 Ta. Through its 6 O, Li4 shares edges with 6 Li, 3 Ni and 3 Ta, and corners with 6 Li (Li–O–Li 170 to 175°). Through its 6 O, Ni shares edges with 9 Li and 3 Ta, and corners with 6 Li. Through its 6 O, Ta shares edges with 9 Li and 3 Ni, and corners with 6 Li.", "The magnetic order is undecided, since the lowest states are too close to rank with confidence.", "The gap depends on the order: in r²SCAN+U and on the same k-points, another state, with a net moment of 1.0 μB per formula unit, has a gap that is 0.17 eV narrower.", "Occupations of the d shells' natural orbitals, out of 1 for each spin, with U = 2.4 eV on Ni: Ni, majority 1.00 × 3, 0.99, 0.60 and minority 1.00 × 3, 0.36, 0.24.", "The electrons with a U may settle in several states, and this is the lowest that a search found in this cell."]}, "run_times": {"relaxation_and_ground_state": ["The learned potential PET-OMat, first guess at the structure, which DFT may not use (12 atoms): 10 s on 4 vCPUs (AMD EPYC).", "r²SCAN+U single point, 9 runs: from 12 s (12 atoms, 192 k-points, light settings) to 27 s (12 atoms, 80 k-points, spin-polarised) on 4 vCPUs (Intel Xeon), summing to 3.0 min.", "r²SCAN+U single point, 9 runs (spin-polarised): from 14 s (24 atoms, 256 k-points) to 25 s (24 atoms, 96 k-points, light settings) on 16 vCPUs, summing to 2.7 min.", "r²SCAN+U search for the lowest filling of the orbitals, 3 runs (spin-polarised, light settings): from 23 s (24 atoms, 12 k-points) to 56 s (12 atoms, 3×3×3 k-mesh) on 4 vCPUs (Intel Xeon), summing to 1.9 min.", "r²SCAN+U relaxation (12 atoms, 192 k-points, spin-polarised, 8 steps): 11 s on 16 vCPUs (AMD EPYC).", "r²SCAN+U single point with band energies, 3 runs (24 atoms, spin-polarised): from 6 s (64 k-points, bands at 12 k-points) to 30 s (256 k-points, bands at 185 k-points) on 16 vCPUs (AMD EPYC), summing to 58 s.", "r²SCAN+U+SOC single point with band energies (24 atoms, 64 k-points, bands at 12 k-points): 23 s on 16 vCPUs (Intel Xeon).", "Together these used 88 vCPU-minutes."]}}